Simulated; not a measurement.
{"formula": "Ca6MgAl", "space_group": "I4/mmm", "property": "surface energy and work function", "of": {"face": "(1 0 3)", "terminations": ["Mg, with Ca at 0.84 Å beneath it as cut", "Ca, with Ca at 0.21 Å, Ca at 0.39 Å and Al at 1.23 Å beneath it as cut"]}, "method": {"name": "r²SCAN on a slab", "program": "dft", "known_error": "In our r²SCAN tests, work functions were 0.2 eV too low on average and up to 0.7 (37 faces of 16 crystals), and five elements' mean surface energies within 21% of measurement; compounds' are untested."}, "notes": ["The surface stress is rough: in our test on one face of a metal, it went from 0.8 to 1.9 N/m with the mesh and the thickness.", "The cut breaks 21.9 Ca–Ca (3.82 to 3.98 Å), 5.8 Ca–Mg (3.32 Å) and 2.9 Ca–Al (3.32 Å) bonds per nm², for the two new faces together.", "The slab's two sides differ, so its energy and stress are their means, and any pair of numbers is in the order of the terminations.", "The slab is bare and stoichiometric. A learned potential (PET-OMat) chose its cut and starting positions, from which r²SCAN relaxed it, with its middle held. A reconstruction may have been missed, and no other thickness was tried."], "values": {"mean_surface_energy_J_per_m2": 0.65, "work_function_eV": [2.95, 2.64], "mean_tensile_surface_stress_averaged_over_directions_N_per_m": 0.4, "outer_atoms_move_out_from_slab_middle_A": [{"Mg": -0.23}, {"Ca": -0.01}]}, "structure": {"cell": {"a": 5.429, "c": 19.225}, "sites": [["Ca", "4e", 0, 0, 0.2492], ["Ca", "8g", 0, 0.5, 0.0992], ["Mg", "2a", 0, 0, 0], ["Al", "2b", 0, 0, 0.5]], "relaxed_in": "r²SCAN", "starting_structure": "a calculated one from the Alexandria database", "slab": {"atoms": 24, "thickness_A": 12.4, "surface_cell": {"a": 5.43, "b": 12.89, "gamma": 102.2}}}, "ground_state": {"method": "r²SCAN", "program": "dft", "energy_above_hull_meV_per_atom": 36, "magnetic_order": "none"}, "notes_on_the_results": {"notes": ["Another cut of this face gives 0.58 J/m²."]}, "run_times": {"this_property": ["The learned potential PET-OMat, first guess at the structure, which DFT may not use (8 atoms): 7 s on 4 vCPUs (AMD EPYC).", "The learned potential PET-OMat, screening and relaxations of candidate slabs, 3 runs (at most 112 atoms): from 37 s (1 face) to 4.8 min (14 faces) on 16 vCPUs (AMD EPYC), summing to 7.1 min.", "r²SCAN relaxation in a fixed cell, 6 runs (cell with vacuum): from 24 s (16 atoms, 49 k-points, 4 steps) to 5.8 min (48 atoms, 12 k-points, 12 steps) on 16 vCPUs, summing to 11 min.", "r²SCAN single point, 8 runs: from 12 s (16 atoms, 100 k-points, cell with vacuum) to 3.1 min (48 atoms, 25 k-points, cell with vacuum) on 16 vCPUs, summing to 11 min.", "r²SCAN single point, 3 runs (8 atoms): from 56 s (700 k-points) to 2.0 min (800 k-points) on 4 vCPUs (Intel Xeon), summing to 4.6 min.", "Together these used 8.1 vCPU-hours.", "These runs were for 6 cuts of its faces together."]}}